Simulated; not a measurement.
{"film": "hydrogenated amorphous carbon (a-C:H) with 36% H", "gas": "HBr", "bond": "C–C", "reaction": "C–C + HBr → C–Br + H–C", "method": "Plane-wave PAW DFT in VASP 6.6.1, at Γ, in fixed periodic cells with one molecule and no spin. The learned potential PET-MAD, with D3(BJ), proposed paths from each bond's roomiest sides, chose the bonds that DFT repeats, and chose the optimiser's steps. r²SCAN+rVV10 converged every minimum and saddle on its own forces at 400 eV, and relaxed down both sides of each saddle. Vibrations, and the energies that an outcome or a doubt quotes, are also at those settings. The other energies are single points at those structures, at 600 eV and with harder PAW datasets for most non-metals, in r²SCAN+rVV10, r²SCAN, rev-vdW-DF2 and PBE0-D3(BJ), of which the last three may prefer other structures. The top and the products were also tried as a triplet and with opposed spins, in r²SCAN+rVV10.", "cells": "The film is modelled by 5 periodic cells, with no surface, which were chosen from 12 for a low energy and a wide gap. Each was built from chosen groups, with no dangling bond, by Wooten, Winer and Weaire's bond switching on our own rough springs, at a chosen 1.75 g/cm³, so its chemistry is assumed, and a deposited film has more defects. The learned potential PET-MAD-S 1.6 then relaxed each, with or without a brief anneal, and kept whichever of 20 or more local disturbances lowered it, and r²SCAN+rVV10 relaxed it to zero stress. This record uses 3 of them, with their atoms relaxed again in VASP.", "atoms_in_a_cell": {"C": 96, "H": 54}, "check_against_measurements": "These reactions missed our check against the literature, which is thin, and covers only H₂O and H₂ at Si–O, Ge–O, Si–Si and Si–N. With zero-point energies, r²SCAN+rVV10's lowest energies of reaction were 0.5 to 1.6 eV under four measured enthalpies, in silica, a sodium silicate and amorphous silicon, with one sign right. That mean error of 1.1 eV, or 530% of their size, misses both our first mark of 35% and the looser 0.3 eV that replaced it. Looking afterwards, we found each measured value between our lowest and typical ones, so these quickly made cells' most strained bonds are probably weaker than those that such measurements see. Only two of three measured orders were right, as H₂ came out harder to free from silicon than from its nitride. Two barriers met their mark of 25% on average, which says little: H₂'s release from silicon was 36% too high, and SiO₂'s typical barrier for H₂O matched a value that a model only extrapolates from the growth of cracks.", "known_errors": "In 14 such reactions of small molecules, all four functionals put the top too low against CCSD(T), by 0.16 to 0.23 eV on average (12 to 18%). So their agreement doesn't bound the error, and a rate may be 10³ to 10⁴ times too high at 25 °C, though tunnelling would raise the true one. Their energies of reaction were 0.03 to 0.05 eV off (4 to 8%). At 26 bonds in films, none of them a sulphide or selenide, our second DFT code agreed in r²SCAN+rVV10 to about 0.01 eV (1 to 2%). So did a 2×2×2 mesh, but for In₂O₃ and silicon's Si–Si, where it was 0.05 to 0.08 eV higher (3 to 13%). The search can miss the molecule's lowest pose near a bond, which leaves a barrier too low. The rest is by the learned potential. In a cell twice as wide, tops moved by 0.05 eV on average (3%) and products by 0.08 eV (13%), mostly down. The choice of random bonds leaves a typical value unsure by about 0.2 eV (11% of a top, and 27% of an energy of reaction), and a lowest value depends on these cells' few most strained bonds. In eight cases of silicon's compounds with no metal, a search with twice the effort moved no lowest or median top or energy of reaction by over 0.07 eV (7% of their mean size).", "definitions": "The molecule H–Y splits across one of the film's bonds M–X, to give M–Y and X–H. Here M is C, X is C, and Y is the molecule's Br. Energies over the free gas include the strain of making room in a cell of fixed volume, which a surface would spare, and which can outweigh the bonds' own energies in a dense film or for a large molecule. The molecule reacts alone, inside the film. A second molecule, a surface, a charge or a radical can lower the barrier greatly. Other reactions, as where H goes to an atom that isn't bonded to M, weren't searched, and may be easier or end lower. These products too may lie lower once they have moved further apart. The top is the path's highest saddle, and the barrier counts from the lowest minimum found before it, which is usually the intact molecule near the bond or bound to M. Its way through the film to that minimum isn't included, and may be the slower step. The potential also proposed other forms of the molecule and of the products near the path's two ends, and the ways between those and the path weren't followed. The energy of reaction is that of the products' lowest form found. Where the film relaxed lower once the gas was taken away, energies count from that. Rates are for one bond, by harmonic transition-state theory, with no tunnelling or back reaction. Only the molecule, M, X and X's own H vibrate, none more softly than 60 cm⁻¹. A prefactor goes with the barrier as given, and so holds the zero-point term. The rate at 1 bar is the rate once there times the chance that a molecule is there, in equilibrium with an ideal gas, and free energies have each gas at 1 bar. The film needn't last at these temperatures.", "search": "The cells have 764 such bonds, counting each from both ends. The potential searched 24 at random, and 24 more whose tops or products were their cell's lowest in a quicker look at the rest. At the random ones it found products that didn't last at 9, other bonds reacting too or instead at 7, no path at 5 and a saddle at 3. Those counts aren't DFT's. At each bond with a barrier the potential then tried eight more poses of the intact molecule, and any in which the film had moved far or settled was passed over. DFT relaxed the lowest if it looked likely to add at least 0.08 eV and a tenth to the barrier, beyond any lasting change of the film at the path's start. ", "summary_eV": {"the lowest top over the free gas": {"r²SCAN+rVV10": 0.23, "r²SCAN": 0.61, "rev-vdW-DF2": 0.24, "PBE0-D3(BJ)": 0.35, "note": "Of the 5 bonds studied, the molecule splits at another bond first at 1 and gives products that would hardly last at 1."}, "the barrier at the bond with the lowest top": {"r²SCAN+rVV10": 0.75, "r²SCAN": 0.78, "rev-vdW-DF2": 0.74, "PBE0-D3(BJ)": 0.87, "note": "Of the 5 bonds studied, the molecule splits at another bond first at 1 and gives products that would hardly last at 1."}, "the lowest energy of reaction": {"r²SCAN+rVV10": -1.05, "r²SCAN": -0.67, "rev-vdW-DF2": -0.96, "PBE0-D3(BJ)": -1.05}, "a typical top over the free gas": {"r²SCAN+rVV10": 3.28, "r²SCAN": 3.69, "rev-vdW-DF2": 3.23, "PBE0-D3(BJ)": 3.36, "note": "It's over 2 bonds. The potential found a path of this reaction's own at only 3 of 24 random bonds. A doubt at one of them: With the final settings the products lie 0.01 eV under the top, so they would hardly last, and this top doesn't count as the lowest."}, "a typical barrier": {"r²SCAN+rVV10": 2.55, "r²SCAN": 2.57, "rev-vdW-DF2": 2.45, "PBE0-D3(BJ)": 2.71, "note": "It's over 2 bonds. The potential found a path of this reaction's own at only 3 of 24 random bonds. A doubt at one of them: With the final settings the products lie 0.01 eV under the top, so they would hardly last, and this top doesn't count as the lowest."}, "a typical energy of reaction": {"r²SCAN": 2.39, "PBE0-D3(BJ)": 1.98, "note": "It's over 2 bonds. The potential found a path of this reaction's own at only 3 of 24 random bonds. A doubt at one of them: With the final settings the products lie 0.01 eV under the top, so they would hardly last, and this top doesn't count as the lowest."}}, "methods_agree_on": {"the sign of the lowest energy of reaction": true, "the sign of a typical energy of reaction": true, "the order of the bonds' tops": true, "the order of their energies of reaction": true}, "bonds": [{"cell": 1, "atoms_M_and_X": [82, 88], "chosen_for": "being typical", "no_result": "r²SCAN+rVV10 gave no result here. The search hadn't ended after 240 DFT calculations."}, {"cell": 1, "atoms_M_and_X": [93, 85], "chosen_for": "being typical", "outcome": "The path has 2 saddles. The barrier counts from another minimum of the molecule's, which lies 0.71 eV under the path's start.", "over_the_free_gas_and_the_bare_film_eV": {"before the top": {"r²SCAN+rVV10": 0.07, "r²SCAN": 0.45, "rev-vdW-DF2": 0.15, "PBE0-D3(BJ)": 0.03}, "top": {"r²SCAN+rVV10": 2.45, "r²SCAN": 2.85, "rev-vdW-DF2": 2.41, "PBE0-D3(BJ)": 2.59}, "products": {"r²SCAN+rVV10": -0.1, "r²SCAN": 0.26, "rev-vdW-DF2": -0.05, "PBE0-D3(BJ)": -0.08}}, "barrier_eV": {"r²SCAN+rVV10": 2.38, "r²SCAN": 2.4, "rev-vdW-DF2": 2.26, "PBE0-D3(BJ)": 2.55}, "r²SCAN+rVV10": {"zero-point_energies_to_add_eV": {"before the top": 0.05, "top": -0.04, "products": 0.15}, "top's_imaginary_wavenumber_with_the_rest_of_the_film_held_per_cm": 168, "each_step's_start,_saddle_and_end_over_the_path's_start,_at_the_search's_settings,_eV": [[0.0, 1.68, -0.4], [-0.4, 0.97, -0.88]], "bare_film": {"M's_neighbours_Å": "H 1.09, H 1.10, C 1.52, C 1.58", "X's_neighbours_Å": "H 1.09, C 1.54, C 1.55, C 1.58", "angles_at_X_from_M_degrees": [101, 106, 113], "distances_Å": {"M–X": 1.58}, "Bader_charges": {"M": 0.02, "X": 0.05}, "gap_at_Γ_eV": {"r²SCAN+rVV10": 2.74, "PBE0-D3(BJ)": 4.3}}, "before the top": {"distances_Å": {"M–X": 1.58, "M–Y": 3.99, "Y–H": 1.44, "X–H": 4.03}, "Bader_charges": {"M": 0.06, "X": 0.04, "Y": -0.16, "H": 0.15}, "Y's_neighbours_Å": "H 1.44", "gap_at_Γ_eV": {"r²SCAN+rVV10": 2.7, "PBE0-D3(BJ)": 4.29}}, "top": {"distances_Å": {"M–X": 2.33, "M–Y": 3.1, "Y–H": 1.57, "X–H": 2.51}, "Bader_charges": {"M": -0.15, "X": 0.01, "Y": -0.35, "H": 0.24}, "gap_at_Γ_eV": {"r²SCAN+rVV10": 1.31, "PBE0-D3(BJ)": 2.76}}, "products": {"distances_Å": {"M–X": 3.99, "M–Y": 1.97, "Y–H": 2.49, "X–H": 1.09}, "Bader_charges": {"M": -0.03, "X": 0.0, "Y": -0.17, "H": 0.02}, "Y's_neighbours_Å": "C 1.97", "gap_at_Γ_eV": {"r²SCAN+rVV10": 2.59, "PBE0-D3(BJ)": 4.16}}, "atoms_about_M_at_the_top_Å": "C(M) 0.00 0.00 0.00; H -0.56 -0.33 0.87; H -0.37 -0.51 -0.90; C -0.05 1.43 -0.27; H(H) 0.91 -1.30 -0.52; H 1.22 0.83 1.66; C(X) 1.89 0.04 1.36; C -0.82 2.25 0.46; C 0.80 1.97 -1.41; H 1.68 1.33 -1.51; H -1.41 1.83 1.27; H -2.21 -0.59 1.62; H 2.79 0.12 -0.59; C 2.97 0.52 0.41; Br(Y) 0.98 -2.56 -1.45; C 1.89 -0.98 2.37; H 0.02 -0.28 3.21; H 0.99 -0.58 -3.03; H 2.21 -2.32 0.48; H 2.80 1.60 0.32; C 0.76 -1.07 3.14; H 1.95 2.26 2.43; H 3.46 -1.61 -1.39; H -1.29 -2.87 -2.65; C 2.59 -3.02 1.20; H -0.39 -4.12 0.66; C 2.75 -2.24 2.57; C 4.47 0.32 0.71; C 4.71 0.12 2.19; H 3.60 -3.71 -0.58; H 0.40 -5.14 -0.84", "rates": {"25 °C": {"log10_prefactor_per_s": 13.6, "log10_rate_once_there_per_s": -26.7, "log10_rate_at_1_bar_per_s": -35.9, "its_range_over_the_methods": [-42.8, -35.3], "free_energy_of_reaction_eV": 0.51}, "400 °C": {"log10_prefactor_per_s": 12.8, "log10_rate_once_there_per_s": -5.0, "log10_rate_at_1_bar_per_s": -13.1, "its_range_over_the_methods": [-16.2, -12.8], "free_energy_of_reaction_eV": 1.11}, "900 °C": {"log10_prefactor_per_s": 12.6, "log10_rate_once_there_per_s": 2.4, "log10_rate_at_1_bar_per_s": -5.2, "its_range_over_the_methods": [-6.9, -5.0], "free_energy_of_reaction_eV": 1.89}}}}, {"cell": 2, "atoms_M_and_X": [33, 64], "chosen_for": "low products", "outcome": "By the potential, the molecule splits at another bond first, so only these products are given, as DFT relaxed them from the potential's.", "over_the_free_gas_and_the_bare_film_eV": {"products": {"r²SCAN+rVV10": 0.03, "r²SCAN": 0.38, "rev-vdW-DF2": 0.12, "PBE0-D3(BJ)": -0.06}}, "r²SCAN+rVV10": {"zero-point_energies_to_add_eV": {"products": 0.15}, "bare_film": {"M's_neighbours_Å": "H 1.09, C 1.35, C 1.55", "X's_neighbours_Å": "H 1.10, C 1.53, C 1.55, C 1.55", "angles_at_X_from_M_degrees": [103, 114, 117], "distances_Å": {"M–X": 1.55}, "Bader_charges": {"M": -0.13, "X": 0.04}, "gap_at_Γ_eV": {"r²SCAN+rVV10": 2.04, "PBE0-D3(BJ)": 3.52}}, "products": {"distances_Å": {"M–X": 3.97, "M–Y": 1.86, "Y–H": 2.95, "X–H": 1.1}, "Bader_charges": {"M": -0.02, "X": 0.03, "Y": -0.05, "H": 0.02}, "Y's_neighbours_Å": "C 1.86", "gap_at_Γ_eV": {"r²SCAN+rVV10": 1.98, "PBE0-D3(BJ)": 3.45}}, "atoms_about_M_in_the_products_Å": "C(M) 0.00 0.00 0.00; H 0.57 -0.33 0.87; C 0.14 1.22 -0.50; Br(Y) -1.08 -1.35 -0.69; H -0.39 1.56 -1.39; H 1.71 1.34 0.77; C 1.18 2.07 0.15; H 2.19 -0.18 -1.35; H 2.12 -1.71 -0.52; H -2.28 -0.48 1.71; H(H) -2.34 1.26 -1.22; H -0.44 1.73 2.38; H 0.49 -1.03 -2.90; H -1.38 2.67 1.21; C(X) -3.35 1.70 -1.29; H -3.30 2.65 -0.75; C -4.28 0.74 -0.60; H -1.70 0.78 -4.08; C -4.67 -0.35 -1.27; C -3.69 1.93 -2.76; C -4.87 1.07 0.71; H -2.94 2.59 -3.23; C -4.28 -0.58 -2.71; C -3.83 0.64 -3.58; C -5.39 2.30 0.78; H -4.65 2.47 -2.81; H -5.29 2.93 -0.08", "rates": {"25 °C": {"free_energy_of_reaction_eV": 0.64}, "400 °C": {"free_energy_of_reaction_eV": 1.23}, "900 °C": {"free_energy_of_reaction_eV": 1.99}}}}, {"cell": 3, "atoms_M_and_X": [33, 45], "chosen_for": "a low top", "outcome": "The path has 2 saddles. The barrier counts from another minimum of the molecule's, which lies 0.03 eV under the path's start.", "over_the_free_gas_and_the_bare_film_eV": {"before the top": {"r²SCAN+rVV10": -0.53, "r²SCAN": -0.17, "rev-vdW-DF2": -0.5, "PBE0-D3(BJ)": -0.51}, "top": {"r²SCAN+rVV10": 0.23, "r²SCAN": 0.61, "rev-vdW-DF2": 0.24, "PBE0-D3(BJ)": 0.35}, "products": {"r²SCAN+rVV10": -1.05, "r²SCAN": -0.67, "rev-vdW-DF2": -0.96, "PBE0-D3(BJ)": -1.05}}, "barrier_eV": {"r²SCAN+rVV10": 0.75, "r²SCAN": 0.78, "rev-vdW-DF2": 0.74, "PBE0-D3(BJ)": 0.87}, "r²SCAN+rVV10": {"zero-point_energies_to_add_eV": {"before the top": 0.04, "top": -0.04, "products": 0.2}, "top's_imaginary_wavenumber_with_the_rest_of_the_film_held_per_cm": 890, "each_step's_start,_saddle_and_end_over_the_path's_start,_at_the_search's_settings,_eV": [[0.0, 0.72, -1.08], [-1.08, 0.59, -0.55]], "bare_film": {"M's_neighbours_Å": "H 1.09, C 1.37, C 1.58", "X's_neighbours_Å": "C 1.55, C 1.58, C 1.60, C 1.62", "angles_at_X_from_M_degrees": [91, 113, 133], "distances_Å": {"M–X": 1.58}, "Bader_charges": {"M": -0.1, "X": -0.02}, "gap_at_Γ_eV": {"r²SCAN+rVV10": 2.22, "PBE0-D3(BJ)": 3.67}}, "before the top": {"distances_Å": {"M–X": 1.58, "M–Y": 3.88, "Y–H": 1.44, "X–H": 4.92}, "Bader_charges": {"M": 0.06, "X": -0.02, "Y": -0.17, "H": 0.17}, "Y's_neighbours_Å": "H 1.44", "gap_at_Γ_eV": {"r²SCAN+rVV10": 2.22, "PBE0-D3(BJ)": 3.68}}, "top": {"distances_Å": {"M–X": 1.59, "M–Y": 3.14, "Y–H": 1.66, "X–H": 2.81}, "Bader_charges": {"M": -0.11, "X": -0.01, "Y": -0.46, "H": 0.28}, "gap_at_Γ_eV": {"r²SCAN+rVV10": 1.75, "PBE0-D3(BJ)": 3.25}}, "products": {"distances_Å": {"M–X": 2.64, "M–Y": 1.93, "Y–H": 2.74, "X–H": 1.09}, "Bader_charges": {"M": -0.28, "X": 0.01, "Y": -0.16, "H": 0.0}, "Y's_neighbours_Å": "C 1.93", "gap_at_Γ_eV": {"r²SCAN+rVV10": 2.15, "PBE0-D3(BJ)": 3.6}}, "atoms_about_M_at_the_top_Å": "C(M) 0.00 0.00 0.00; H 0.06 -1.02 -0.38; C 0.93 0.79 -0.72; C(X) 0.34 0.13 1.55; H(H) -1.34 -0.74 -0.53; H 1.74 -1.25 -0.28; C 1.84 0.37 1.20; C 1.79 1.58 0.26; C 1.62 0.35 -2.00; C 2.43 -0.94 0.49; H 1.35 -0.71 -2.17; C -0.46 1.32 2.30; H 1.20 2.36 0.76; C 0.41 -0.95 2.70; H 1.20 -2.45 1.20; C -1.67 1.91 1.64; Br(Y) -2.05 -2.18 -0.93; H -0.30 -1.78 2.58; H -2.37 -0.95 1.93; H 0.26 2.12 2.48; C 2.18 -2.10 1.52; C -1.77 1.26 -2.71; C 2.70 0.80 2.31; C 1.83 -1.50 2.90; C -2.93 1.35 -1.97; H 2.18 1.69 2.67; C -0.88 0.77 3.71; C 0.19 -0.23 4.05; H -3.71 -0.52 -1.59; H -2.37 -3.31 1.77; H -4.54 -0.93 -0.10; H -4.15 -2.23 1.11; H -3.37 -1.50 -3.37; H -3.31 -4.21 0.66", "rates": {"25 °C": {"log10_prefactor_per_s": 13.4, "log10_rate_once_there_per_s": 0.7, "log10_rate_at_1_bar_per_s": 0.7, "its_range_over_the_methods": [-4.4, 0.9], "free_energy_of_reaction_eV": -0.39}, "400 °C": {"log10_prefactor_per_s": 12.7, "log10_rate_once_there_per_s": 7.1, "log10_rate_at_1_bar_per_s": 4.0, "its_range_over_the_methods": [1.1, 4.0], "free_energy_of_reaction_eV": 0.24}, "900 °C": {"log10_prefactor_per_s": 12.5, "log10_rate_once_there_per_s": 9.3, "log10_rate_at_1_bar_per_s": 4.9, "its_range_over_the_methods": [3.2, 4.9], "free_energy_of_reaction_eV": 1.06}}}}, {"cell": 3, "atoms_M_and_X": [45, 33], "chosen_for": "a low top", "outcome": "The path has one saddle. The lowest minimum before its top is no longer the intact molecule. ", "over_the_free_gas_and_the_bare_film_eV": {"before the top": {"r²SCAN+rVV10": -1.55, "r²SCAN": -1.17, "rev-vdW-DF2": -1.47, "PBE0-D3(BJ)": -1.37}, "top": {"r²SCAN+rVV10": 0.28, "r²SCAN": 0.68, "rev-vdW-DF2": 0.31, "PBE0-D3(BJ)": 0.44}, "products": {"r²SCAN+rVV10": 0.2, "r²SCAN": 0.59, "rev-vdW-DF2": 0.24, "PBE0-D3(BJ)": 0.21}}, "barrier_eV": {"r²SCAN+rVV10": 1.83, "r²SCAN": 1.85, "rev-vdW-DF2": 1.78, "PBE0-D3(BJ)": 1.81}, "r²SCAN+rVV10": {"zero-point_energies_to_add_eV": {"before the top": 0.17, "top": 0.19, "products": 0.21}, "top's_imaginary_wavenumber_with_the_rest_of_the_film_held_per_cm": 42, "bare_film": {"M's_neighbours_Å": "C 1.55, C 1.58, C 1.60, C 1.62", "X's_neighbours_Å": "H 1.09, C 1.37, C 1.58", "angles_at_X_from_M_degrees": [110, 125], "distances_Å": {"M–X": 1.58}, "Bader_charges": {"M": -0.02, "X": -0.1}, "gap_at_Γ_eV": {"r²SCAN+rVV10": 2.22, "PBE0-D3(BJ)": 3.67}}, "before the top": {"distances_Å": {"M–X": 1.59, "M–Y": 4.63, "Y–H": 2.45, "X–H": 1.1}, "Bader_charges": {"M": -0.01, "X": -0.07, "Y": -0.75, "H": 0.14}, "gap_at_Γ_eV": {"r²SCAN+rVV10": 0.92, "PBE0-D3(BJ)": 2.34}}, "top": {"distances_Å": {"M–X": 2.82, "M–Y": 2.66, "Y–H": 2.64, "X–H": 1.08}, "Bader_charges": {"M": 0.01, "X": -0.13, "Y": -0.43, "H": 0.02}, "gap_at_Γ_eV": {"r²SCAN+rVV10": 0.92, "PBE0-D3(BJ)": 2.42}}, "products": {"distances_Å": {"M–X": 2.82, "M–Y": 2.16, "Y–H": 2.66, "X–H": 1.08}, "Bader_charges": {"M": 0.0, "X": 0.11, "Y": -0.23, "H": 0.01}, "Y's_neighbours_Å": "C 2.16", "gap_at_Γ_eV": {"r²SCAN+rVV10": 1.96, "PBE0-D3(BJ)": 3.44}}, "atoms_about_M_at_the_top_Å": "C(M) 0.00 0.00 0.00; C 0.10 -1.00 1.10; C 1.34 0.25 -0.67; C -0.86 1.19 0.53; H -0.11 1.98 0.63; H -0.65 -1.79 1.01; C -0.14 -0.22 2.39; C 2.27 0.71 0.48; C -1.26 0.74 1.98; C 1.49 -1.55 1.19; H 1.76 1.61 0.80; H -1.32 0.88 -1.96; C 1.94 -1.03 -1.34; C 1.39 1.49 -1.57; Br(Y) -1.29 -1.78 -1.50; H 0.80 2.29 -1.10; H 0.79 -2.52 -0.48; H 1.19 -1.34 -2.08; C -2.05 1.83 -0.18; C 1.78 -2.16 -0.22; C(X) -0.61 0.58 -2.69; C 2.27 -0.24 1.70; C 1.23 0.49 2.62; H -2.75 -1.00 0.21; H 1.06 1.51 2.28; C 0.66 0.93 -2.74; H(H) -0.98 -0.06 -3.48; C 1.39 0.39 -3.89; H 1.08 -0.66 -4.06; H -2.75 -3.39 0.00; C -2.30 3.01 -2.33; H 0.65 -3.90 -2.09; C -1.30 3.20 -3.31; C -1.20 2.31 -4.41; C -3.35 1.41 -3.83; C 1.03 1.17 -5.14; C -2.25 1.45 -4.68; H -0.28 -0.73 -5.78; H -2.14 0.70 -5.46", "rates": {"25 °C": {"log10_prefactor_per_s": 11.5, "log10_rate_once_there_per_s": -19.5, "log10_rate_at_1_bar_per_s": -19.5, "its_range_over_the_methods": [-19.7, -18.6], "free_energy_of_reaction_eV": 0.87}, "400 °C": {"log10_prefactor_per_s": 11.7, "log10_rate_once_there_per_s": -2.0, "log10_rate_at_1_bar_per_s": -2.0, "its_range_over_the_methods": [-2.3, -1.6], "free_energy_of_reaction_eV": 1.5}, "900 °C": {"log10_prefactor_per_s": 11.8, "log10_rate_once_there_per_s": 3.9, "log10_rate_at_1_bar_per_s": 2.6, "its_range_over_the_methods": [0.9, 2.6], "free_energy_of_reaction_eV": 2.31}}}, "doubts": ["Some of these results are doubtful; see the notes after them."], "notes_on_the_results": {"doubts": ["The path's stretches weren't all joined by saddles' own descents, so it may have a further hump."]}}, {"cell": 3, "atoms_M_and_X": [79, 38], "chosen_for": "being typical", "outcome": "The path has 2 saddles. The barrier counts from another minimum of the molecule's, which lies 0.13 eV under the path's start. With the rest of the film held, the reacting atoms have no unstable vibration at the top, so their softest stands in for it, and any rate is rougher.", "over_the_free_gas_and_the_bare_film_eV": {"before the top": {"r²SCAN+rVV10": 1.38, "r²SCAN": 1.79, "rev-vdW-DF2": 1.41, "PBE0-D3(BJ)": 1.28}, "top": {"r²SCAN+rVV10": 4.11, "r²SCAN": 4.53, "rev-vdW-DF2": 4.05, "PBE0-D3(BJ)": 4.14}, "products": {"r²SCAN+rVV10": 4.1, "r²SCAN": 4.51, "rev-vdW-DF2": 4.04, "PBE0-D3(BJ)": 4.03}}, "barrier_eV": {"r²SCAN+rVV10": 2.73, "r²SCAN": 2.74, "rev-vdW-DF2": 2.64, "PBE0-D3(BJ)": 2.86}, "r²SCAN+rVV10": {"zero-point_energies_to_add_eV": {"before the top": 0.05, "top": 0.16, "products": 0.19}, "each_step's_start,_saddle_and_end_over_the_path's_start,_at_the_search's_settings,_eV": [[0.0, 2.0, 1.59], [1.59, 2.61, 2.59]], "bare_film": {"M's_neighbours_Å": "H 1.08, C 1.49, C 1.54, C 1.57", "X's_neighbours_Å": "C 1.56, C 1.57, C 1.61, C 1.65", "angles_at_X_from_M_degrees": [98, 104, 121], "distances_Å": {"M–X": 1.57}, "Bader_charges": {"M": 0.02, "X": 0.0}, "gap_at_Γ_eV": {"r²SCAN+rVV10": 2.22, "PBE0-D3(BJ)": 3.67}}, "before the top": {"distances_Å": {"M–X": 1.56, "M–Y": 3.14, "Y–H": 1.49, "X–H": 5.03}, "Bader_charges": {"M": 0.02, "X": 0.01, "Y": -0.24, "H": 0.21}, "Y's_neighbours_Å": "H 1.49", "gap_at_Γ_eV": {"r²SCAN+rVV10": 2.13, "PBE0-D3(BJ)": 3.57}}, "top": {"distances_Å": {"M–X": 2.66, "M–Y": 2.38, "Y–H": 2.62, "X–H": 1.09}, "Bader_charges": {"M": -0.03, "X": -0.02, "Y": -0.3, "H": 0.04}, "gap_at_Γ_eV": {"r²SCAN+rVV10": 1.57, "PBE0-D3(BJ)": 3.01}}, "products": {"distances_Å": {"M–X": 2.73, "M–Y": 2.15, "Y–H": 2.56, "X–H": 1.07}, "Bader_charges": {"M": -0.07, "X": 0.03, "Y": -0.2, "H": -0.01}, "Y's_neighbours_Å": "C 2.15", "gap_at_Γ_eV": {"r²SCAN+rVV10": 2.06, "PBE0-D3(BJ)": 3.52}}, "atoms_about_M_at_the_top_Å": "C(M) 0.00 0.00 0.00; H -0.55 0.14 0.92; C -0.16 -1.37 -0.39; C -0.62 0.99 -0.97; H(H) 1.36 0.14 -0.96; H 0.15 -2.00 0.43; C -1.65 -1.32 -0.44; H -0.55 1.93 0.87; C -1.99 0.05 -1.12; Br(Y) 1.74 -0.32 1.59; H 1.81 1.47 0.51; C -0.67 2.33 -0.13; H -0.40 0.24 2.42; H -2.06 -1.43 0.57; C(X) 2.06 0.79 -1.49; C -0.18 1.06 -2.44; C 0.36 -2.08 -1.65; C 2.45 1.76 -0.31; C 1.27 1.47 -2.60; C 1.73 -2.51 -1.30; H 0.39 -2.09 2.58; H 1.64 -2.76 1.26; C 0.21 -1.54 -3.10; C 2.88 -1.78 -1.33; C 3.01 -0.35 -2.06; C 1.97 3.23 -0.44; H 1.33 2.55 -2.53; C 3.81 1.42 0.25; H 1.64 1.21 -3.59; C 2.69 -0.72 -3.51; H 3.68 -2.13 1.46; H 2.19 3.66 -1.43; C 4.31 0.39 -1.92; C 4.66 0.77 -0.54; H 3.38 0.41 3.34; C 4.22 0.42 2.64", "rates": {"25 °C": {"log10_prefactor_per_s": 10.5, "log10_rate_once_there_per_s": -35.7, "log10_rate_at_1_bar_per_s": -67.8, "its_range_over_the_methods": [-74.8, -66.7], "free_energy_of_reaction_eV": 4.76}, "400 °C": {"log10_prefactor_per_s": 11.5, "log10_rate_once_there_per_s": -9.0, "log10_rate_at_1_bar_per_s": -27.7, "its_range_over_the_methods": [-30.8, -27.2], "free_energy_of_reaction_eV": 5.4}, "900 °C": {"log10_prefactor_per_s": 11.8, "log10_rate_once_there_per_s": 0.0, "log10_rate_at_1_bar_per_s": -14.0, "its_range_over_the_methods": [-15.8, -13.8], "free_energy_of_reaction_eV": 6.23}}}, "doubts": ["Some of these results are doubtful; see the notes after them."], "notes_on_the_results": {"doubts": ["With the final settings the products lie 0.01 eV under the top, so they would hardly last, and this top doesn't count as the lowest."]}}], "run_times": ["r²SCAN+rVV10 relaxation of the film alone, in VASP, 3 runs (150 atoms): 166 to 222 s each on 16 vCPUs (AMD EPYC).", "a search for the reaction's paths with the learned potential PET-MAD and D3(BJ), 3 runs (152 atoms): 9,400 to 17,741 s each on 8 vCPUs (AMD EPYC, Intel Xeon).", "r²SCAN+rVV10 search for the saddle and its two sides, in VASP, with the learned potential PET-MAD choosing the steps, 5 runs (152 atoms): 2,162 to 11,430 s each on 16 vCPUs (AMD EPYC, Intel Xeon).", "r²SCAN+rVV10 relaxation of the products, in VASP, with the learned potential PET-MAD choosing the steps, 6 runs (152 atoms): 126 to 230 s each on 16 vCPUs (AMD EPYC, Intel Xeon).", "r²SCAN+rVV10 relaxation of the film once the gas is taken out, in VASP, with the learned potential PET-MAD choosing the steps, 5 runs (150 atoms): 153 to 312 s each on 16 vCPUs (AMD EPYC, Intel Xeon).", "a search for the molecule's other poses with the learned potential PET-MAD and D3(BJ), 4 runs (152 atoms): 78 to 133 s each on 4 vCPUs (AMD EPYC).", "single points in r²SCAN+rVV10, then rev-vdW-DF2, then r²SCAN, then PBE0-D3(BJ), in VASP, 17 runs (2 to 152 atoms): 338 to 1,504 s each on 16 vCPUs (AMD EPYC, Intel Xeon).", "r²SCAN+rVV10 vibrations of the reacting atoms, by finite differences, in VASP, 18 runs (150 to 152 atoms): 397 to 1,515 s each on 16 vCPUs (AMD EPYC, Intel Xeon).", "r²SCAN+rVV10 single points with no spin, opposed spins and as a triplet, in VASP, 9 runs (152 atoms): 308 to 439 s each on 16 vCPUs (AMD EPYC, Intel Xeon).", "r²SCAN+rVV10 relaxation of the intact molecule, in VASP, with the learned potential PET-MAD choosing the steps (152 atoms): 99 s on 16 vCPUs (AMD EPYC).", "r²SCAN+rVV10 relaxation and vibrations of the free gas, in VASP (2 atoms): 370 s on 16 vCPUs (AMD EPYC)."]}